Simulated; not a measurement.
{"formula": "Cr2TiTe4", "space_group": "C2/m", "property": "surface energy and work function", "of": {"face": "(0 0 1)", "terminations": ["half a plane of Cr, with Te at 1.07 Å beneath it as cut", "half a plane of Cr, with Te at 1.51 Å beneath it as cut"]}, "method": {"name": "r²SCAN+rVV10 on a slab", "program": "dft", "known_error": "In our r²SCAN tests on four faces of Fe and Ni, work functions were 0.25 to 1.0 eV too low, and Fe's mean surface energy matched measurement; other magnets' are untested."}, "notes": ["The slab was started in the crystal's magnetic order, and no other was tried at the face.", "The surface stress is rough: in our test on one face of a metal, it went from 0.8 to 1.9 N/m with the mesh and the thickness.", "The moments are sizes, for each element's outermost atoms, however deep those lie. Each is within a sphere whose radius is about 0.4 of its atom's shortest bond, so a change in that bond at the face changes the value by that alone.", "The cut leaves half of one plane on each side, and a face that ends in a whole plane can have very different values.", "The cut breaks 10.6 Cr–Te (2.71 to 2.84 Å), 3.5 Ti–Te (2.79 Å) and 1.8 Cr–Ti (3.28 Å) bonds per nm², for the two new faces together.", "The slab's two sides differ, so its energy and stress are their means, and any pair of numbers is in the order of the terminations.", "The slab is bare and stoichiometric. A learned potential (PET-OMat) chose its cut and starting positions, from which r²SCAN+rVV10 relaxed it, with its middle held. A reconstruction may have been missed, and no other thickness was tried.", "The values leave out spin–orbit coupling.", "The remaining notes are on the crystal's structure and ground state.", "r²SCAN+rVV10 can give a metal moments that are too large, or that the real one lacks, and can choose the wrong order."], "structure": {"cell": {"a": 14.369, "b": 3.937, "c": 7.02, "beta": 118.48}, "sites": [["Cr", "4i", 0.2594, 0, 0.2761], ["Ti", "2a", 0, 0, 0], ["Te", "4i", 0.1235, 0, 0.45], ["Te", "4i", 0.3667, 0, 0.0315]], "relaxed_in": "r²SCAN+rVV10", "starting_structure": "a calculated one from the Materials Project", "slab": {"atoms": 28, "thickness_A": 12.3, "surface_cell": {"a": 7.45, "b": 7.87, "gamma": 105.3}}}, "values": {"mean_surface_energy_J_per_m2": 0.94, "work_function_eV": [4.56, 4.02], "mean_tensile_surface_stress_averaged_over_directions_N_per_m": 0.1, "outer_atoms_move_out_from_slab_middle_A": [{"Cr": -0.59}, {"Cr": -0.42}], "moment_within_spheres_of_topmost_atoms_μB": [{"Cr": 3.54, "Ti": 1.04}, {"Cr": 3.83, "Ti": 1.04}], "their_moment_within_spheres_in_the_crystal_μB": [{"Cr": 3.38, "Ti": 1.17}, {"Cr": 3.38, "Ti": 1.17}]}, "ground_state": {"method": "r²SCAN+rVV10", "program": "dft", "energy_above_hull_meV_per_atom": 0, "magnetic_order": "ferromagnetic"}, "notes_on_the_results": {"notes": ["Another cut of this face gives 0.86 J/m², as the mean of its two sides.", "The remaining notes are on the crystal's structure and ground state.", "An estimate puts this formula's other structure higher. It rests on a stored DFT result in the DFT code's r²SCAN, shifted by a fit to the scale of the DFT code's r²SCAN+rVV10. Only the shift depends on a structure that a learned potential relaxed."]}, "run_times": {"this_property": ["The learned potential PET-OMat, first guess at the structure, which DFT may not use (7 atoms): 8 s on 4 vCPUs (Intel Xeon).", "The learned potential PET-OMat, screening and relaxations of candidate slabs, 3 runs (at most 96 atoms): from 35 s (1 face) to 3.4 min (15 faces) on 16 vCPUs, summing to 4.6 min.", "r²SCAN+rVV10 relaxation in a fixed cell, 5 runs (spin-polarised, cell with vacuum): from 38 s (14 atoms, 50 k-points, 4 steps) to 3.3 min (28 atoms, 25 k-points, 5 steps) on 16 vCPUs (AMD EPYC), summing to 9.6 min.", "r²SCAN+rVV10 single point, 10 runs (spin-polarised): from 62 s (14 atoms, 112 k-points, cell with vacuum) to 3.2 min (28 atoms, 56 k-points, cell with vacuum) on 16 vCPUs (AMD EPYC), summing to 17 min.", "r²SCAN+rVV10 single point with band energies (28 atoms, 56 k-points, bands at 16 k-points, spin-polarised, cell with vacuum): 2.0 min on 16 vCPUs (AMD EPYC).", "Together these used 8.8 vCPU-hours.", "These runs were for 5 cuts of its faces together."]}}